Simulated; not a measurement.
{"material": "amorphous Sn₅₁Ga₄₉ oxide", "family": "amorphous oxide semiconductors", "design": {"base": "Sn", "second": "Ga", "second_percent": 49, "third": null, "third_percent": 0, "fourth": null, "fourth_percent": 0}, "nominal_atomic_percent": {"Ga": 17.79, "O": 63.7, "Sn": 18.51}, "method": "One cell of this glass, which learned potentials quenched from the melt and DFT then relaxed. One cell's values scatter about the glass's. Springs kept the hot anions from pairing. So fast a quench leaves more disorder than a real glass has, and the composition may really crystallise or unmix. VASP then calculated the cells in r²SCAN+rVV10 at one k-point, without spin. A cell counts as relaxed if no force is over 0.15 eV/Å. A learned potential proposes how the ions follow a strain or a field, and directions in which it slides are pinned. That can leave one cell's modulus a fifth too high. The moduli are Voigt's averages, an upper bound. Neighbours are counted within 1.32 times the cation's usual distance to its three nearest anions, and their means are over the cations. The mean bond length averages each kind of bond's median. The formation energy is from the elements' crystals and molecules, whose runs had their own cutoff and k-meshes, with no correction. The electrons' responses are plain r²SCAN's. ε∞ is from our DFT code, by perturbation theory on a 3×3×3 mesh, with the cells as VASP had relaxed them. The ions' part of κ is VASP's, with Born charges from a finite field at one k-point. The spectrum is VASP's, of independent electrons on a 3×3×3 mesh, with the empty bands raised by HSE06's shift. Tauc's line is fitted where α is 30,000 to 200,000 per cm, and no gap is given where it ends well below the cells' lowest transitions. The index is at 633 nm, from our DFT code's ε∞, with that spectrum's dispersion.", "check_against_measurements": {"summary": "Against measurements on dense films and bulk glasses of oxides and oxynitrides, this method's mean error, and its root-mean-square error in a change, were: density 1% low and 5% (45 cases); Young's modulus 18% low and 21% (29 cases); index 1% high and 3% (34 cases); dielectric constant κ 3% low and 37% (76 cases); Tauc gap 13% low and 23% (31 cases, and 1 with no value). Over amorphous materials of all sorts, they were 1% high and 2% for 50 bond lengths, and 1% high and 13% for 53 coordination numbers. No formation energy or thermal conductivity was compared. Those cases had ε∞ from VASP's finite field at one k-point, so the index and κ with our DFT code's ε∞ haven't been compared with measurements.", "properties": {"density": {"bar": "met", "least_change_taken_as_resolved": "12%"}, "Young's modulus": {"bar": "missed, with an error in a change of 21% (23% among films), against a bar of 11% and 64% for predicting no change", "least_change_taken_as_resolved": "26%"}, "refractive index": {"bar": "missed, with an error in a change of 4.1% among films, against a bar of 3.5% and 19% for predicting no change", "least_change_taken_as_resolved": "7%"}, "dielectric constant κ": {"bar": "missed, with an error in a change of 37% (45% among films), against a bar of 15% and 90% for predicting no change", "least_change_taken_as_resolved": "57%"}, "mean bond length": {"bar": "missed, with an error in a change of 2.7% among films, against a bar of 2% and 22% for predicting no change", "least_change_taken_as_resolved": "4%"}, "mean coordination number": {"bar": "missed, with an error in a change of 13% (15% among films), against a bar of 10% and 69% for predicting no change", "least_change_taken_as_resolved": "17%"}}}, "atoms_in_the_cell": {"Ga": 18, "O": 65, "Sn": 19}, "density_g_per_cm3": 5.979, "youngs_modulus_gpa": 103.557, "mean_coordination": 5.27, "mean_bond_length_angstrom": 1.991, "formation_energy_ev_per_atom": -1.826, "static_dielectric_constant": 14.31, "refractive_index": 2.064, "tauc_gap_ev": 2.323, "bulk_modulus_gpa": 91.187, "shear_modulus_gpa": 39.504, "electronic_dielectric_constant": 4.06, "hse06_gap_between_levels_at_gamma_ev": 2.252, "failures": [], "structure_from_the_learned_potential": {"cubic_cell_side_angstrom": 10.843, "positions_angstrom": {"Ga": [[4.657, 2.078, 2.237], [0.626, 4.12, 3.136], [8.149, 0.791, 9.176], [0.203, 6.39, 0.709], [4.647, 5.496, 10.201], [5.04, 0.947, 10.48], [3.516, 10.418, 4.294], [2.349, 5.927, 5.215], [2.918, 5.933, 2.048], [1.11, 5.143, 8.499], [7.201, 7.102, 7.193], [3.832, 8.708, 9.965], [6.763, 4.41, 5.996], [1.244, 2.165, 7.362], [5.654, 8.455, 2.141], [5.832, 2.459, 7.837], [2.386, 8.963, 1.556], [6.857, 9.123, 9.792]], "O": [[2.315, 9.658, 10.677], [9.74, 3.661, 3.865], [6.351, 3.065, 1.79], [5.762, 6.067, 6.235], [8.775, 1.995, 1.435], [3.64, 4.126, 9.666], [3.258, 7.429, 5.893], [0.104, 8.505, 5.808], [6.082, 6.974, 3.223], [7.125, 4.661, 4.138], [8.891, 4.846, 10.017], [10.48, 4.728, 7.42], [9.579, 7.436, 0.081], [4.753, 9.119, 3.772], [2.642, 4.301, 5.876], [9.142, 7.564, 7.539], [1.081, 5.384, 10.3], [4.408, 3.699, 3.278], [6.693, 4.042, 8.066], [4.53, 5.681, 1.25], [8.206, 5.575, 6.696], [7.688, 9.775, 8.187], [5.243, 9.978, 9.98], [10.16, 0.369, 3.701], [9.022, 7.062, 4.608], [4.527, 1.445, 8.653], [4.991, 0.044, 5.969], [1.206, 2.383, 3.403], [10.661, 1.629, 6.433], [2.11, 10.259, 2.822], [9.922, 0.148, 8.84], [10.736, 10.338, 0.862], [8.341, 3.174, 6.211], [7.192, 1.217, 7.528], [10.41, 5.332, 2.084], [3.988, 6.991, 9.496], [2.017, 4.33, 1.745], [6.913, 7.36, 9.079], [6.379, 4.9, 10.535], [5.434, 3.033, 6.062], [7.976, 9.777, 2.774], [8.05, 10.298, 10.69], [7.018, 8.115, 0.766], [1.33, 3.317, 8.783], [6.512, 8.492, 6.052], [7.764, 5.436, 1.707], [10.248, 8.347, 2.566], [8.929, 2.486, 9.419], [1.275, 6.546, 7.233], [0.603, 5.651, 4.597], [3.46, 9.232, 8.14], [5.678, 0.489, 1.748], [3.481, 6.259, 3.75], [0.676, 9.064, 8.461], [6.655, 1.753, 10.12], [1.071, 1.67, 0.366], [1.846, 0.734, 8.451], [1.703, 7.238, 1.502], [3.896, 1.31, 3.799], [8.861, 10.123, 5.843], [7.57, 1.191, 4.449], [4.136, 8.503, 1.152], [2.47, 10.101, 5.811], [3.766, 1.938, 0.612], [2.79, 1.826, 6.392]], "Sn": [[9.402, 2.001, 5.004], [5.883, 4.949, 2.557], [0.701, 0.854, 2.266], [7.771, 6.37, 10.658], [6.888, 10.504, 6.297], [7.48, 0.916, 2.466], [0.807, 10.748, 9.895], [3.543, 0.24, 7.372], [9.729, 9.426, 7.593], [9.685, 9.177, 4.235], [10.197, 6.391, 6.208], [2.223, 3.311, 10.725], [8.861, 5.457, 3.397], [3.737, 2.928, 5.042], [1.963, 8.483, 6.982], [5.052, 7.434, 4.942], [7.723, 3.257, 0.159], [8.736, 3.961, 8.053], [9.073, 9.133, 1.141]]}}, "structure_relaxed_by_dft": {"cubic_cell_side_angstrom": 10.812, "positions_angstrom": {"Ga": [[4.619, 2.089, 2.24], [0.637, 4.12, 3.147], [8.12, 0.794, 9.156], [0.207, 6.379, 0.697], [4.646, 5.459, 10.136], [5.032, 0.93, 10.492], [3.502, 10.4, 4.31], [2.354, 5.933, 5.214], [2.924, 5.929, 2.032], [1.142, 5.119, 8.454], [7.178, 7.083, 7.153], [3.823, 8.67, 9.951], [6.739, 4.389, 5.981], [1.214, 2.145, 7.338], [5.678, 8.486, 2.139], [5.796, 2.472, 7.856], [2.396, 8.949, 1.572], [6.839, 9.089, 9.742]], "O": [[2.317, 9.651, 10.662], [9.708, 3.637, 3.854], [6.34, 3.033, 1.807], [5.741, 6.052, 6.204], [8.767, 1.974, 1.442], [3.637, 4.077, 9.612], [3.265, 7.44, 5.878], [0.116, 8.484, 5.778], [6.084, 6.964, 3.198], [7.108, 4.637, 4.122], [8.905, 4.849, 9.977], [10.473, 4.688, 7.37], [9.561, 7.429, 0.061], [4.741, 9.113, 3.755], [2.626, 4.304, 5.891], [9.126, 7.548, 7.516], [1.098, 5.37, 10.261], [4.386, 3.717, 3.282], [6.683, 4.053, 8.046], [4.528, 5.643, 1.222], [8.201, 5.556, 6.663], [7.664, 9.738, 8.141], [5.231, 9.942, 9.95], [10.099, 0.367, 3.665], [8.986, 7.046, 4.593], [4.506, 1.43, 8.662], [4.956, 0.03, 5.96], [1.23, 2.38, 3.425], [10.62, 1.554, 6.398], [2.095, 10.244, 2.84], [9.897, 0.157, 8.811], [10.69, 10.307, 0.87], [8.316, 3.142, 6.201], [7.155, 1.218, 7.515], [10.378, 5.313, 2.068], [3.959, 6.954, 9.444], [2.015, 4.319, 1.745], [6.885, 7.319, 9.034], [6.382, 4.868, 10.497], [5.403, 3.023, 6.061], [7.895, 9.732, 2.755], [8.022, 10.284, 10.654], [7.018, 8.085, 0.745], [1.31, 3.291, 8.768], [6.514, 8.482, 5.998], [7.748, 5.402, 1.687], [10.199, 8.309, 2.554], [8.931, 2.482, 9.404], [1.283, 6.529, 7.197], [0.607, 5.633, 4.573], [3.455, 9.203, 8.127], [5.635, 0.464, 1.71], [3.492, 6.255, 3.741], [0.667, 9.019, 8.458], [6.634, 1.775, 10.094], [1.038, 1.681, 0.376], [1.831, 0.727, 8.443], [1.694, 7.229, 1.506], [3.9, 1.313, 3.8], [8.843, 10.107, 5.816], [7.506, 1.163, 4.445], [4.14, 8.458, 1.153], [2.43, 10.089, 5.812], [3.726, 1.936, 0.62], [2.773, 1.823, 6.381]], "Sn": [[9.358, 1.977, 4.984], [5.867, 4.939, 2.549], [0.7, 0.867, 2.27], [7.761, 6.35, 10.61], [6.865, 10.499, 6.253], [7.428, 0.919, 2.451], [0.794, 10.716, 9.884], [3.527, 0.245, 7.376], [9.709, 9.414, 7.558], [9.658, 9.135, 4.226], [10.169, 6.366, 6.189], [2.204, 3.308, 10.697], [8.836, 5.436, 3.383], [3.711, 2.932, 5.036], [1.961, 8.471, 6.975], [5.047, 7.424, 4.91], [7.733, 3.256, 0.173], [8.728, 3.946, 8.029], [9.032, 9.11, 1.132]]}}, "run_times": ["r²SCAN response to a field in our DFT code, 4 runs (99 to 102 atoms): 26 to 34 s each on one H100."]}